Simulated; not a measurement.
{"property": "core-level binding energies and their shifts (XPS)", "surface": "Ir(111), with a quarter layer of O in fcc hollows (2×2)", "species": "pyridine (pyridine), adsorbed whole. Its N is bonded to 1 Ir of the surface.", "structure_from": "r²SCAN+rVV10 in our DFT code relaxed it, after a search with a learned potential. It's the lowest structure found in which the adsorbate stays whole, but the search also met a lower product of a reaction. In that functional it lies at -1.72 eV from the clean slab and the free adsorbate.", "series": ["Core levels after adsorption of aromatic rings on Ir(111), with a quarter layer of O in fcc hollows (2×2), changing the ring", "Core levels after adsorption of pyridine on metals with adsorbed O, changing the metal, with its usual cover of O"], "slab": "The slab was cut from the bulk crystal, with 4 atomic layers. The lowest 2 are held at the bulk's places. Here its cell has 64 Ir, 4 O, 5 C, N and 5 H in all, on 1.02 nm², which makes 0.98 of the added species per nm².", "definition": "A binding energy is the energy that takes one electron out of that atom's core shell, with the other electrons relaxed and the nuclei held, as in the main line of an X-ray photoelectron spectrum (XPS). It counts from the Fermi level. For a shift from a gas, the clean face's work function is added. A shift is this line less the other, so that a positive one is a higher binding energy. Its initial-state part is the change in the depth of the shell's Kohn–Sham level without a hole, and its final-state part is the rest, which is negative where the hole is better screened. Satellites, multiplets and vibrations are left out.", "method": "Plane-wave PAW DFT in VASP 6.6.1, in r²SCAN, RPBE and PBEsol, all on that one structure, with a cutoff of 450 eV, real-space projectors, Gaussian smearing of 0.15 eV, a shifted 3×3 mesh, and the Coulomb kernel cut off across the vacuum. The PAW files are Ir, O, C, N_GW and H. Each energy is the difference of two self-consistent total energies, with and without the hole (ΔSCF). The hole is spherical and has no spin, and the rest of the core is frozen. The runs have no spin. The electron goes to the Fermi level. Our own classical correction, for a charge and its mirror image with the calculated dipole, takes out the repulsion of the hole's periodic images. Charges are Bader's, from critic2, and count the hole's own. They're only a rough guide to a shift, since a hole makes its atom's basin swell, and the border between two atoms of one element moves easily. So a species' gain of Bader electrons overstates what the hole draws from the slab, most of all where its atom is bonded to the surface. A bond here is a distance within about 0.4 Å of the sum of two covalent radii.", "scale": "The calculation gives only differences, so each functional is made to match one measured line of each element, which no shift depends on: N 1s at 405.52 eV in NH3 gas (as given by Jana and Herbert, 2023); C 1s at 290.84 eV in CH4 gas (as given by Wang and Chong, 2025); Ir 4f7/2 at 60.8 eV from the Fermi level in iridium (as given by the X-Ray Data Booklet).", "known_errors": "Our lab check was on faces of metals, clean and with atoms or small molecules. r²SCAN missed 19 measured shifts of the substrate's own top atoms by 0.07 eV on average, or 20% of their mean size (RPBE by 0.06 eV and PBEsol by 0.06 eV), and by 0.1 at most, and had the right sign in 15 of the 15 of 0.2 eV or more. It missed 34 binding energies by 0.20 eV on average, or 0.05% (RPBE by 0.26 eV and PBEsol by 0.27 eV), and by 0.7 at most. In a change of those from one species or surface to another it missed by 0.29 eV, or 23% of the changes' mean size. That met our own marks. It had no case like this one, with such a species on this sort of substrate, so these values' errors may be larger. On the molecules by which we chose the PAW files, r²SCAN's shifts differed on average from those of all-electron PySCF, whose whole core relaxes, by 0.04 eV for N (1%; 8 molecules; 0.02 eV in the final-state part alone) and 0.05 eV for C (1%; 10 molecules; 0.03 eV in the final-state part alone). No all-electron calculation has tested the frozen core of Ir. In tests on Al, Cu or Ru, a line moved by 0.02 eV on average and 0.07 at most with the holes twice as far apart, at the same coverage (6 holes, in PBEsol); by 0.01 eV on average and 0.02 at most with a finer k-mesh (6 holes, in PBEsol); by 0.04 eV on average and 0.14 at most with a cutoff of 600 eV and exact projectors (6 holes, in r²SCAN). At the top of a tall species the holes' distance moved one by 0.11 eV. No thicker slab of a metal was tested. No shift of a surface species from a free molecule was checked against measurements, and such a one also has the error of the face's vacuum level. The lines are for this coverage, and include the field of the species in the other cells. In three PBEsol tests outside metals, a quarter of the coverage moved a line by 0.14 to 0.37 eV, or 14 to 27% of the species' change to the vacuum level. A line also depends on its structure: bonds 0.02 Å shorter moved one molecule's Hf 4f by 0.22 eV.", "substrate": {"about": "Its own lines are of a hole in a supercell of 64 atoms of the bulk crystal, at the slab's calculated lattice. The scales' crystals have lattices of their own, so even a pure metal's line can differ a little from the one that sets its scale.", "binding_energy_eV": {"Ir 4f7/2": {"r²SCAN": 60.81, "RPBE": 60.81, "PBEsol": 60.81}}, "clean_face's_work_function_eV": {"r²SCAN": 5.71, "RPBE": 5.47, "PBEsol": 5.73}, "work_function_with_the_species_in_r²SCAN_eV": 4.18}, "lines": [{"line": "N 1s", "atom": "N1", "which_is": "N in pyridine, bonded to 2 C, and to Ir of the surface", "atoms_like_it_with_itself": 1, "bond_lengths_ang": {"C": [1.35, 1.35], "surface Ir": [2.13]}, "height_over_the_clean_face's_outermost_heavy_atom_ang": 1.0, "binding_energy_eV": {"r²SCAN": 399.4, "RPBE": 399.36, "PBEsol": 399.51}, "shifts": [{"from": "free pyridine's N bonded to 2 C", "eV": {"r²SCAN": 0.54, "RPBE": 0.35, "PBEsol": 0.56}, "initial-state_part_in_r²SCAN_eV": 3.48, "final-state_part_in_r²SCAN_eV": -2.94}], "in_r²SCAN": {"bader_charge_without_and_with_the_hole_e": [-1.24, -1.19], "species'_gain_of_bader_electrons_with_the_hole": 0.77, "correction_for_the_hole's_images_already_included_eV": -0.01}}, {"line": "C 1s", "atom": "C2", "which_is": "C in pyridine, bonded to H, N and C", "atoms_like_it_with_itself": 2, "bond_lengths_ang": {"H": [1.08], "N": [1.35], "C": [1.38]}, "height_over_the_clean_face's_outermost_heavy_atom_ang": 1.7, "binding_energy_eV": {"r²SCAN": 284.91, "RPBE": 284.85, "PBEsol": 284.93}, "shifts": [{"from": "free pyridine's C bonded to H, N and C", "eV": {"r²SCAN": -0.71, "RPBE": -0.9, "PBEsol": -0.73}, "initial-state_part_in_r²SCAN_eV": 1.88, "final-state_part_in_r²SCAN_eV": -2.59}], "in_r²SCAN": {"bader_charge_without_and_with_the_hole_e": [0.46, -0.75], "species'_gain_of_bader_electrons_with_the_hole": 0.73, "correction_for_the_hole's_images_already_included_eV": -0.02}}, {"line": "C 1s", "atom": "C3", "which_is": "C in pyridine, bonded to H and 2 C", "atoms_like_it_with_itself": 3, "bond_lengths_ang": {"H": [1.08], "C": [1.38, 1.38]}, "height_over_the_clean_face's_outermost_heavy_atom_ang": 3.1, "binding_energy_eV": {"r²SCAN": 284.65, "RPBE": 284.63, "PBEsol": 284.68}, "shifts": [{"from": "free pyridine's C bonded to H and 2 C (the one at 290.70 eV in r²SCAN, 1.39 and 1.39 Å from its heavy neighbours)", "eV": {"r²SCAN": -0.34, "RPBE": -0.52, "PBEsol": -0.39}, "initial-state_part_in_r²SCAN_eV": 1.73, "final-state_part_in_r²SCAN_eV": -2.07}], "in_r²SCAN": {"bader_charge_without_and_with_the_hole_e": [0.06, -1.26], "species'_gain_of_bader_electrons_with_the_hole": 0.69, "range_of_the_like_atoms'_initial-state_shifts_from_this_one_eV": [0.0, 0.28], "correction_for_the_hole's_images_already_included_eV": -0.07}}, {"line": "Ir 4f7/2", "atom": "Ir4", "which_is": "surface Ir bonded to 9 Ir, and to N of the species", "atoms_like_it_with_itself": 1, "bond_lengths_ang": {"Ir": "2.72 to 2.80", "species N": [2.13]}, "height_over_the_clean_face's_outermost_heavy_atom_ang": -1.1, "binding_energy_eV": {"r²SCAN": 60.51, "RPBE": 60.51, "PBEsol": 60.53}, "shifts": [{"from": "the substrate's own line", "eV": {"r²SCAN": -0.29, "RPBE": -0.3, "PBEsol": -0.28}, "initial-state_part_in_r²SCAN_eV": -0.42, "final-state_part_in_r²SCAN_eV": 0.13}], "in_r²SCAN": {"bader_charge_without_and_with_the_hole_e": [0.14, -0.02], "correction_for_the_hole's_images_already_included_eV": 0.0}}], "agreement_of_the_functionals": {"shifts_whose_sign_they_agree_on": 4, "shifts_whose_sign_they_disagree_on": 0, "their_mean_span": "0.15 eV, or 31% of the shifts' mean size"}, "clean_face's_top_atoms'_binding_energies_in_r²SCAN_eV": ["Ir bonded to O and 9 Ir, 1.2 Å deep: 60.71", "Ir bonded to 9 Ir, 1.3 Å deep: 60.08", "Ir bonded to 12 Ir, 3.4 Å deep: 60.88"], "structure": {"about": "In Å, with z along the outward normal. The atoms with lines are numbered, and the rest of the species and the slab's nearest atoms follow.", "cell_ang": [[10.844, 0.0, 0.0], [-5.422, 9.391, 0.0], [0.0, 0.0, 23.0]], "atoms": ["N1 0.00 0.00 0.00", "C2 -0.66 -0.94 0.70", "C3 0.32 1.19 2.06", "Ir4 0.15 -0.09 -2.13", "C -0.37 0.21 2.77", "C 0.48 1.05 0.70", "C -0.86 -0.87 2.06", "H -0.51 0.30 3.84", "H 0.73 2.06 2.54", "H 1.01 1.81 0.13", "H -1.05 -1.78 0.13", "H -1.41 -1.67 2.55", "O 0.17 -3.25 -1.03", "O 2.90 1.47 -1.03", "Ir -1.25 -2.43 -2.27", "Ir 1.47 2.30 -2.27", "Ir -2.57 -0.16 -2.24", "Ir -1.15 2.30 -2.24", "Ir 1.58 -2.41 -2.23", "Ir 2.88 -0.16 -2.23", "Ir -1.18 0.68 -4.46", "Ir 0.17 -1.65 -4.45", "Ir 1.51 0.68 -4.45", "O -2.55 1.47 -1.02"]}, "run_times": ["the ground state of a slab in VASP, in PBEsol and then RPBE and then r²SCAN (79 atoms): 4,343 s on 16 vCPUs (AMD EPYC).", "a core hole of a slab in VASP, in PBEsol and then RPBE and then r²SCAN, 4 runs (79 atoms): 1,441 to 3,708 s each on 16 vCPUs (AMD EPYC, Intel Xeon)."]}